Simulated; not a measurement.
{"formula": "Cs4MgCl6", "space_group": "R-3c", "property": "refractive index and optical absorption", "method": {"name": "r²SCAN+rVV10 by independent particles, moved to HSE06's gap, without excitons, local fields, phonons or spin–orbit coupling", "program": "dft", "known_error": "In our tests on 54 crystals with direct gaps over 1.2 eV, it missed the refractive index measured below the gap by 3% on average, while Abbe numbers were about a quarter too high, and absorption near the edge was often only half the measured."}, "notes": ["The onsets rest on HSE06's gap, which is too narrow in such halides, and leave out excitons, which lower a real edge and so take back part of that error. In our tests on five, that gap lay from 1.5 eV under the measured edge of absorption to 0.3 above it.", "The remaining notes are on the crystal's structure and ground state.", "The gap of a halide in r²SCAN+rVV10 is typically 25 to 35% too narrow, by our tests."], "values": {"refractive_index_at_long_wavelengths": 1.63, "electronic_permittivity": 2.65, "refractive_index_at_589_nm": 1.65, "refractive_index_at_589_nm_by_polarisation": {"across c": 1.64, "along c": 1.65}, "birefringence_at_long_wavelengths": 0.01, "birefringence_at_589_nm": 0.01, "abbe_number": 50, "onset_of_direct_absorption_at_1_per_μm_eV": 6.09, "onset_above_band_gap_eV": 0.03, "onset_of_direct_absorption_at_10_per_μm_eV": 6.97, "direct_absorption_at_589_nm_per_μm": 0, "efficiency_of_an_ideal_solar_cell_0.5_μm_thick_by_direct_absorption_percent": 0.0}, "structure": {"cell": {"a": 12.649, "c": 16.354}, "sites": [["Cs", "6a", 0, 0, 0.25], ["Cs", "18e", 0.3615, 0, 0.25], ["Mg", "6b", 0, 0, 0], ["Cl", "36f", 0.018, 0.1735, 0.4099]], "relaxed_in": "r²SCAN+rVV10", "starting_structure": "a calculated one from the Alexandria database"}, "ground_state": {"method": "r²SCAN+rVV10", "program": "dft", "energy_above_hull_meV_per_atom": 21, "magnetic_order": "none"}, "notes_on_the_results": {"notes": ["Every transition is moved up by 0.82 eV, which makes the least direct gap 6.06 eV, as in HSE06. That is also its band gap.", "The transition across r²SCAN+rVV10's least direct gap, at Γ, is allowed: its Kane energy 2|p|²/m is 4.48 eV, as a mean over polarisations. That is summed over the 5 transitions within about 0.03 eV of the lowest.", "The polarisations' onsets lie close together: their spread, from where one reaches 1 per μm to where all do, is 0.01 eV.", "Up to 13 eV, the mean ε₂, smoothed by 0.1 eV, has a peak of 3.7 at 10.2 eV."]}, "run_times": {"this_property": ["HSE06 single point (22 atoms, 2×2×2 k-mesh): 9 s on 16 vCPUs (AMD EPYC).", "r²SCAN+rVV10 single point with independent-particle optics (22 atoms, 3×3×3 k-mesh, 217 bands, k·p interpolation between the k-points): 1.8 min on 4 vCPUs (AMD EPYC).", "r²SCAN+rVV10 single point with independent-particle optics (22 atoms, 3×3×3 k-mesh, 1 k-point for the optics, 69 empty bands): 48 s on 4 vCPUs (AMD EPYC).", "Together these used 13 vCPU-minutes."]}}